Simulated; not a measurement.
{"formula": "LaHg2", "space_group": "P6/mmm", "property": "plasma frequency and Fermi velocity", "method": {"name": "r²SCAN", "program": "The DFT code and BoltzTraP2 26.3.1", "known_error": "In our tests on 28 metals, its plasma frequencies missed the measured ones by 13% in the median and were mostly too high, most of all in the magnets Fe and FeSn, at 1.7 and 2.6 times the measured."}, "notes": ["BoltzTraP2 interpolated the bands from 303 irreducible k-points. The sums over the Fermi surface are at 300 K, without spin–orbit coupling. The plasma frequency is Drude's, unscreened. All electrons are taken to have one mean free path λ, which isn't calculated. Correlations that make electrons heavier are left out.", "These are the figures of the magnetic order that is given, and can change much with that order.", "The remaining notes are on the crystal's structure and ground state.", "A measured crystal that otherwise matches it is reported with a distortion to a lower symmetry, which the calculated one lacks."], "caution": "The crystal's structure or ground state is in some doubt; see the notes after the results.", "structure": {"cell": {"a": 5.021, "c": 3.645}, "sites": [["La", "1a", 0, 0, 0], ["Hg", "2d", "1/3", "2/3", 0.5]], "relaxed_in": "r²SCAN", "starting_structure": "a measured one from the Crystallography Open Database"}, "values": {"plasma_frequency_eV": 4.67, "rms_fermi_velocity_1e5_m_per_s": 5.65, "resistivity_times_mean_free_path_1e-16_ohm_m2": 13.6, "lowest_plasma_frequency_eV": 3.98, "highest_plasma_frequency_eV": 5.8, "resistivity_times_mean_free_path_along_best_axis_1e-16_ohm_m2": 8.53, "resistivity_times_mean_free_path_along_worst_axis_1e-16_ohm_m2": 19.4, "spin_polarisation_of_current_percent": 13}, "ground_state": {"method": "r²SCAN", "program": "dft", "energy_above_hull_meV_per_atom": 0, "magnetic_order": "ferromagnetic"}, "notes_on_the_results": {"notes": ["The plasma frequency is 3.98 eV in the ab plane and 5.80 along c, with a root mean square of 4.67.", "The resistivity times λ is 19.4 × 10⁻¹⁶ Ω m² in the ab plane and 8.53 along c, with a harmonic mean of 13.6.", "The mean plasma frequency is 3.51 eV for the majority spin and 3.08 eV for the minority spin, which add in squares. In these sums the two spins have 0.43 and 0.27 states per eV and atom, with root-mean-square velocities of 5.41 and 6.00 × 10⁵ m/s. With one relaxation time, the current's spin polarisation is 13%, in favour of the majority spin.", "The remaining notes are on the crystal's structure and ground state.", "The crystal's relaxation began in space group P-3m1 with 3 atoms in the primitive cell, and ended within 0.03 Å of the higher symmetry of space group P6/mmm.", "DFT often gives a metal weak moments that the real one lacks, so this one's may not be real."]}, "run_times": {"this_property": ["r²SCAN single point with band energies, 3 runs (3 atoms, 3,087 k-points, spin-polarised): from 12 s (bands at 303 k-points) to 15 s (bands at 320 k-points) on 16 vCPUs (AMD EPYC), summing to 40 s.", "BoltzTraP2, band interpolation and Boltzmann transport, 2 runs (3 atoms): 15 s (7 bands, 303 irreducible k-points) and 17 s (8 bands, 119 irreducible k-points) on 4 vCPUs (AMD EPYC).", "Together these used 13 vCPU-minutes."]}}